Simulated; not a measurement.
{"formula": "BaMg4Ge2", "space_group": "P4_2/mnm", "property": "orbital make-up of the electronic states", "method": {"name": "r²SCAN, with Löwdin's projections of the states", "program": "our DFT code", "known_error": "In our tests on 61 crystals, our DFT code and VASP agreed within 0.05 eV on a centre and 1 point on a share nine times in ten, but another choice of orbitals often changes a share by 10 to 60% of itself, and typically moves a centre by 0.1 eV, or by 0.3 for an early metal's d and 0.7 for a metal's p."}, "notes": ["Our DFT code projects the states on free atoms' orbitals, made orthogonal by Löwdin's method, and our own script averages over energy, so counts and shares are approximate.", "A shell's centre is the mean energy of the middle 80% of its filled states, over all its element's atoms, and its marks are the means around their 10% and 90% points. Its count includes its share of the bonds, so a formally empty shell has one too.", "Energies are from the Fermi level, and states are counted down to −17 eV. A shell may have gaps between its marks, so its centre is a mean and needn't be a level. Weight in a distant band can pull a mark far out, and the centre too.", "Densities of states are of both spins, and are converged to about 5%, except beside narrow peaks and in dips. Those at the Fermi level are averaged over about 0.1 eV, so beside a steep edge they take in its tail.", "The empty d shell of Ba is projected on for the shares, and not for the counts.", "The d shell of Ba is wide enough to take in part of the neighbours' states, so its weight at the Fermi level can be too high.", "These states are calculated without spin–orbit coupling, which would split Ba 5p."], "caution": "Some of these results are doubtful; see the notes after them.", "values": {"filled_shells": {"Ba 5p": {"electrons_per_atom": 6.0, "centre_eV": -13.68, "lower_mark_eV": -13.8, "upper_mark_eV": -13.2}, "Ge 4s": {"electrons_per_atom": 1.8, "centre_eV": -8.31, "lower_mark_eV": -9.0, "upper_mark_eV": -4.7}, "Ge 4p": {"electrons_per_atom": 4.3, "centre_eV": -2.17, "lower_mark_eV": -4.3, "upper_mark_eV": -0.8}}, "states_at_the_fermi_level_per_eV_per_atom": 0.36, "mean_states_per_eV_per_atom_in_ranges_from_the_fermi_level": {"−1.5 to 0 eV": 0.46, "−0.3 to 0 eV": 0.3, "0 to 0.3 eV": 0.3, "0 to 1.5 eV": 0.35}, "shares_at_the_fermi_level_percent": {"Ba 5d": 26, "Ge 4p": 25, "Ge 4s": 2, "the rest": 47}, "states_at_the_fermi_level_per_eV_per_atom_of_its_element": {"Ba 5d": 0.66, "Ge 4s": 0.028, "Ge 4p": 0.31}}, "structure": {"cell": {"a": 8.763, "c": 4.414}, "sites": [["Ba", "2a", 0, 0, 0], ["Mg", "8i", 0.164, 0.5864, 0], ["Ge", "4f", 0.2826, 0.2826, 0]], "relaxed_in": "r²SCAN", "starting_structure": "a calculated one from the Alexandria database"}, "ground_state": {"method": "r²SCAN", "program": "our DFT code", "energy_above_hull_meV_per_atom": 51, "magnetic_order": "none"}, "notes_on_the_results": {"notes": ["Within 1.5 eV of the Fermi level the density of states, per eV and atom and averaged over about 0.1 eV, is highest (0.73) at −1.25 eV. It stays above half of that from −1.93 to −0.63 eV, which reaches beyond those 1.5 eV. Within 1.5 eV of the Fermi level it is lowest (0.20) at +0.45 eV.", "The rest of the states lies in shells that aren't named, such as most elements' outer s, or in no orbital, as between the atoms. At the Fermi level it is so large that the named shells are a poor description. Most metals' empty p shells aren't projected on, so their neighbours' counts and shares take in part of that weight."]}, "run_times": {"this_property": ["Our DFT code, r²SCAN single point with density of states, 2 runs (14 atoms, 128 k-points, 960-point k-mesh for the density of states): 21 to 26 s each on 16 vCPUs (AMD EPYC).", "Of these, the runs added for the analysis of the shells (methods run: r²SCAN) used 6.9 vCPU-minutes.", "Of these, the runs added for the analysis of the Fermi level (methods run: r²SCAN) used 5.6 vCPU-minutes.", "A calculation may also rest on runs that weren't added for it."]}}